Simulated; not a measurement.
{"formula": "K2SrGeO4", "space_group": "I-4", "property": "band gap", "method": {"name": "HSE06, without phonons or spin–orbit coupling, but for the values that name the coupling", "program": "dft", "known_error": "In our tests on crystals other than halides to which it gave 4 to 6 eV, HSE06 missed 14 measured band gaps by 0.4 eV on average, nearly always too narrow, and 28 edges of absorption by as much, either way."}, "notes": ["HSE06's band edges were sought on its k-mesh, at points where the ground state's bands lie at or near their edges, and where its own levels pointed to a narrower gap. So a place that symmetry doesn't fix is usually taken from those bands, and is only rough.", "Coordinates of k are in the reciprocal axes of the conventional cell."], "values": {"band_gap_eV": 4.72, "gap_type": "indirect", "valence_top_at": "near k = (0.02, 0.6, 0)", "conduction_bottom_at": "Γ", "least_direct_gap_eV": 4.8, "least_direct_gap_at": "Γ", "band_gap_with_spin_orbit_eV": 4.72}, "structure": {"cell": {"a": 6.048, "c": 8.096}, "sites": [["K", "2a", 0, 0, 0], ["K", "2c", 0, 0.5, 0.25], ["Sr", "2b", 0, 0, 0.5], ["Ge", "2d", 0, 0.5, 0.75], ["O", "8g", 0.1591, 0.3089, 0.6345]], "relaxed_in": "r²SCAN", "starting_structure": "a calculated one from the Alexandria database"}, "ground_state": {"method": "r²SCAN", "program": "dft", "energy_above_hull_meV_per_atom": 58, "band_gap_eV": 3.7, "magnetic_order": "none"}, "notes_on_the_results": {"notes": ["Spin–orbit coupling doesn't change the gap in r²SCAN on this structure, and so is taken not to change HSE06's."]}, "run_times": {"this_property": ["HSE06 single point with band energies (8 atoms, 45 k-points, bands at 5 k-points): 13 s on 16 vCPUs (Intel Xeon).", "r²SCAN+SOC single point with band energies (8 atoms, 4×4×4 k-mesh, with a search for the band edges over many further k-points): 15 s on 16 vCPUs (Intel Xeon).", "Together these used 7.5 vCPU-minutes.", "Of these, the runs added for a study of the band edges with spin–orbit coupling (methods run: r²SCAN+SOC) used 4.0 vCPU-minutes.", "A calculation may also rest on runs that weren't added for it."]}}